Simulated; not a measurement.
{"formula": "La2Zn4InAl3", "space_group": "P-4m2", "property": "plasma frequency and Fermi velocity", "method": {"name": "r²SCAN", "program": "The DFT code and BoltzTraP2 26.3.1", "known_error": "In our tests on 28 metals, its plasma frequencies missed the measured ones by 13% in the median and were mostly too high, most of all in the magnets Fe and FeSn, at 1.7 and 2.6 times the measured."}, "notes": ["BoltzTraP2 interpolated the bands from 252 irreducible k-points. The sums over the Fermi surface are at 300 K, without spin–orbit coupling. The plasma frequency is Drude's, unscreened. All electrons are taken to have one mean free path λ, which isn't calculated. Correlations that make electrons heavier are left out."], "values": {"plasma_frequency_eV": 4.59, "rms_fermi_velocity_1e5_m_per_s": 7.42, "resistivity_times_mean_free_path_1e-16_ohm_m2": 18.6, "lowest_plasma_frequency_eV": 3.6, "highest_plasma_frequency_eV": 5.02, "resistivity_times_mean_free_path_along_best_axis_1e-16_ohm_m2": 16.4, "resistivity_times_mean_free_path_along_worst_axis_1e-16_ohm_m2": 25.2}, "structure": {"cell": {"a": 4.349, "c": 10.888}, "sites": [["La", "2g", 0, 0.5, 0.2393], ["Zn", "1a", 0, 0, 0], ["Zn", "1b", 0.5, 0.5, 0], ["Zn", "2g", 0, 0.5, 0.6455], ["In", "1c", 0.5, 0.5, 0.5], ["Al", "1d", 0, 0, 0.5], ["Al", "2g", 0, 0.5, 0.8744]], "relaxed_in": "r²SCAN", "starting_structure": "a calculated one from the Alexandria database"}, "ground_state": {"method": "r²SCAN", "program": "dft", "energy_above_hull_meV_per_atom": 29, "magnetic_order": "none"}, "notes_on_the_results": {"notes": ["The plasma frequency is 5.02 eV in the ab plane and 3.60 along c, with a root mean square of 4.59. On their own k-mesh, these sums have 0.30 states per eV and atom at the Fermi level.", "The resistivity times λ is 16.4 × 10⁻¹⁶ Ω m² in the ab plane and 25.2 along c, with a harmonic mean of 18.6."]}, "run_times": {"this_property": ["r²SCAN single point with band energies (10 atoms, 256 k-points, bands at 50 k-points): 19 s on 4 vCPUs (AMD EPYC).", "r²SCAN single point with band energies, 4 runs (10 atoms, 256 k-points): from 13 s (bands at 105 k-points) to 23 s (bands at 320 k-points) on 16 vCPUs (AMD EPYC), summing to 67 s.", "BoltzTraP2, band interpolation and Boltzmann transport, 3 runs (10 atoms, 4 bands): from 5 s (252 irreducible k-points) to 6 s (105 irreducible k-points) on 4 vCPUs (AMD EPYC), summing to 17 s.", "Together these used 20 vCPU-minutes."]}}